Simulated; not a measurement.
{"formula": "YMg3Zn8", "space_group": "P3m1", "property": "relaxed structure and formation energy", "method": {"name": "r²SCAN", "program": "dft", "known_error": "On alloys and other crystals with few anions or none in our tests, it missed measured formation enthalpies by 0.05 eV per atom and volumes by 1.5% on average. Its competing phases and elements may have used any of our builds. Put on one zero, their energies agreed within 0.13 meV per atom in nine of ten, but about one magnetic run in fifty ended in another state."}, "notes": ["A learned potential took the relaxation's first steps, and DFT finished it. No distortion of lower symmetry was looked for, except any that an order of spins or orbitals brings, so the crystal may be unstable against one.", "The hull is built from a list of measured and predicted phases of these elements, in the same method. Most of those were relaxed by a learned potential and then loosely by DFT, which in a few left the potential's cell as it was.", "In our tests the cohesive energies of 22 transition metals missed by 0.4 eV per atom on average, and a compound carries its elements' errors in proportion.", "The states at the Fermi level are averaged over about 0.1 eV.", "A label such as Mg1 counts that element's sites, in the structure's order.", "The formation energy is relative to hcp Y (ferromagnetic in r²SCAN, unlike the real metal; the moments lower that metal by about 40 meV per Y atom), hcp Mg and hcp Zn.", "Our list of phases has no other structure of this formula, so none was compared."], "values": {"formation_energy_eV_per_atom": -0.231, "energy_above_hull_meV_per_atom": 16, "cohesive_energy_eV_per_atom": 1.98, "band_gap_eV": 0.0, "states_at_fermi_level_per_eV_per_atom": 0.32, "unenhanced_sommerfeld_coefficient_mJ_per_K2_per_mol_of_atoms": 0.75, "density_g_per_cm3": 5.64, "volume_Å3_per_atom": 16.8, "magnetic_order": "none", "dimensions_of_bonding": 3, "is_polar": true, "nearest_neighbours_Å": {"Zn–Zn": 2.55, "Mg–Zn": 2.99, "Y–Zn": 3.05}, "neighbours": {"Y": "12 Zn (3 at 3.05, 3 at 3.09 and 6 at 3.10 Å) and 4 Mg (3 at 3.23 and 1 at 3.25 Å)", "Mg1": "12 Zn (9 at 3.03 and 3 at 3.06 Å), 3 Mg at 3.18 Å and 1 Y at 3.25 Å", "Mg2": "12 Zn (3 at 2.99, 3 at 3.04 and 6 at 3.06 Å) and 4 Mg (1 at 3.14 and 3 at 3.18 Å)", "Mg3": "12 Zn (6 at 3.02, 3 at 3.07 and 3 at 3.24 Å), 1 Mg at 3.14 Å and 3 Y at 3.23 Å", "Zn1": "6 Zn (3 at 2.57 and 3 at 2.63 Å) and 6 Mg (3 at 3.04 and 3 at 3.06 Å) [icosahedron]", "Zn2": "6 Zn (3 at 2.67 and 3 at 2.69 Å), 3 Y at 3.05 Å and 3 Mg at 3.07 Å [icosahedron]", "Zn3": "6 Zn (2 at 2.57, 3 at 2.63 and 1 at 2.69 Å), 4 Mg (1 at 2.99, 2 at 3.03 and 1 at 3.24 Å) and 2 Y at 3.10 Å [icosahedron]", "Zn4": "6 Zn at 2.55 to 2.67 Å, 5 Mg (2 at 3.02, 1 at 3.03 and 2 at 3.06 Å) and 1 Y at 3.09 Å [icosahedron]"}, "lowest_mixture_of_other_formulas": [{"formula": "YMgZn5", "space_group": "Pnma", "share_of_atoms": 0.583, "formation_energy_eV_per_atom": -0.318, "structure_is_by_analogy": true}, {"formula": "MgZn2", "space_group": "P6_3/mmc", "share_of_atoms": 0.375, "formation_energy_eV_per_atom": -0.165, "structure_is_from": "the Materials Project"}, {"formula": "Mg", "share_of_atoms": 0.042}], "energy_above_that_mixture_meV_per_atom": 16}, "structure": {"cell": {"a": 5.199, "c": 8.613}, "sites": [["Y", "1a", 0, 0, 0], ["Mg", "1a", 0, 0, 0.3768], ["Mg", "1b", "1/3", "2/3", 0.4975], ["Mg", "1b", "1/3", "2/3", 0.8621], ["Zn", "1c", "2/3", "1/3", 0.4449], ["Zn", "1c", "2/3", "1/3", 0.9391], ["Zn", "3d", 0.4979, 0.5021, 0.1962], ["Zn", "3d", 0.8364, 0.1636, 0.6843]], "relaxed_in": "r²SCAN", "before_relaxation": {"source": "a calculated one from the Alexandria database", "space_group": "P3m1", "cell": {"a": 5.229, "c": 8.838}, "sites": [["Y", "1a", 0, 0, 0], ["Mg", "1a", 0, 0, 0.3747], ["Mg", "1b", "1/3", "2/3", 0.4999], ["Mg", "1b", "1/3", "2/3", 0.864], ["Zn", "1c", "2/3", "1/3", 0.4466], ["Zn", "1c", "2/3", "1/3", 0.9411], ["Zn", "3d", 0.4977, 0.5023, 0.1982], ["Zn", "3d", 0.8365, 0.1635, 0.6851]]}}, "notes_on_the_results": {"notes": ["No lower state came from starting with parallel spins."]}, "run_times": {"relaxation_and_ground_state": ["The learned potential PET-MAD, first guess at the structure, which DFT may not use (12 atoms): 12 s on 4 vCPUs (AMD EPYC).", "r²SCAN single point, 5 runs (12 atoms): from 10 s (196 k-points, light settings) to 20 s (196 k-points, spin-polarised, light settings) on 4 vCPUs (AMD EPYC), summing to 81 s.", "r²SCAN relaxation (12 atoms, 243 k-points, 5 steps): 12 s on 16 vCPUs (AMD EPYC).", "r²SCAN single point with band energies (12 atoms, 288 k-points, bands at 173 k-points): 16 s on 16 vCPUs (AMD EPYC).", "Together these used 14 vCPU-minutes."]}}